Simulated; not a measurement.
{"formula": "CoUS3", "space_group": "Pnma", "property": "magnetic ground state among collinear orders", "method": {"name": "r²SCAN", "program": "dft", "known_error": "On compounds of Ce, Yb and the actinides in our tests, it told rightly whether a magnet has a net moment or is an antiferromagnet in 29 of 41, and gave moments to 30 of 43 that have no magnetic order. Its competing phases and elements may have used any of our builds. Put on one zero, their energies agreed within 0.13 meV per atom in nine of ten, but about one magnetic run in fifty ended in another state."}, "notes": ["The moments are spins alone, and a site's is that within a sphere whose radius is about 0.4 of its atom's shortest bond.", "A label such as S1 counts that element's sites, in the structure's order.", "The values with spin–orbit coupling rest on a further run, with no atom moved and the spins started along c. All the others leave it out. A small change in an actinide's spin doesn't show that the coupling matters little.", "The polarisation is averaged over about 0.1 eV.", "A partly filled 5f shell has several states in r²SCAN, and a calculation can end in one that is up to 0.1 eV per atom above the lowest, with another gap and another ranking of the magnetic orders.", "The moments on uranium are the spins alone, without the orbital moment, which opposes the spin and is usually as large or larger. The real moments on uranium, and their order, may be quite different, or they may vanish.", "Without a U, r²SCAN can turn an insulating sulfide or selenide with moments into a metal, as r²SCAN did GaV₄S₈ in our tests, though most such metals had no gap in HSE06 either.", "r²SCAN can give a metal moments that are too large, or that the real one lacks, and can choose the wrong order."], "caution": "Some of these results are doubtful; see the notes after them.", "structure": {"cell": {"a": 7.027, "b": 8.642, "c": 5.943}, "sites": [["Co", "4a", 0, 0, 0], ["U", "4c", 0.1232, 0.25, 0.4375], ["S", "4c", 0.4701, 0.25, 0.6307], ["S", "8d", 0.1735, 0.5523, 0.6702]], "relaxed_in": "r²SCAN", "starting_structure": "a calculated one from the Open Quantum Materials Database"}, "values": {"magnetic_order": "ferromagnetic", "kind_of_order_is_decided_in_this_method": true, "net_moment_μB_per_formula_unit": 3.0, "magnetisation_T": 0.39, "site_moments_μB": {"Co": 1.12, "U": 1.85, "S1": -0.08, "S2": -0.06}, "spin_polarisation_at_fermi_level_percent": 100, "whole_band_gap_of_the_insulating_spin_eV": 1.51, "with_spin_orbit": {"sizes_of_spin_moments_μB": {"Co": 1.15, "U": 1.7}, "net_spin_moment_μB_per_formula_unit": 2.89}, "without_it_on_the_same_k_points": {"sizes_of_spin_moments_μB": {"Co": 1.11, "U": 1.86}, "net_spin_moment_μB_per_formula_unit": 3.0}, "list_of_orders": [{"order": "parallel spins", "energy_meV_per_magnetic_atom": 0}, {"order": "spins opposed in half of the Co–U pairs at 3.44 Å, half at 3.49 Å, none of the U–U pairs at 4.16 Å, all of the Co–Co pairs at 4.32 Å, none at 4.60 Å and half of the Co–U pairs at 4.90 Å", "energy_meV_per_magnetic_atom": 25}, {"order": "spins opposed in none of the Co–U pairs at 3.44 Å, half at 3.49 Å, half of the U–U pairs at 4.16 Å, none of the Co–Co pairs at 4.32 Å, half at 4.60 Å and none of the Co–U pairs at 4.90 Å", "energy_meV_per_magnetic_atom": 27}, {"order": "Co opposed to U (spins opposed in all of the Co–U pairs at 3.44 Å, all at 3.49 Å, none of the U–U pairs at 4.16 Å, none of the Co–Co pairs at 4.32 Å, none at 4.60 Å and all of the Co–U pairs at 4.90 Å)", "energy_meV_per_magnetic_atom": 36}]}, "ground_state": {"method": "r²SCAN", "program": "dft", "energy_above_hull_meV_per_atom": 20}, "notes_on_the_results": {"notes": ["By their coarse meshes of k-points, the list's energies can be several meV off.", "The pairs that S bridges at over 140° are U–S–U at 5.54 Å (152°).", "This is the lowest state found from 18 collinear starts. The list's distances and energies, per Co or U atom, are from rougher runs with fewer k-points, on the structure relaxed from parallel spins. With the two compared states relaxed and with the full k-points, the best other state lies 18.5 meV per Co or U atom higher. The list leaves out further states, from +33 up.", "The best other state, which lay at +25 meV per Co or U atom in the rougher runs, has relaxed into a structure that differs from the ground state's by a strain of up to 1.7% and shifts of up to 0.04 Å. A start with parallel spins that is relaxed from there reaches no clearly lower form.", "It is a half-metal, with its gap in the minority spin. r²SCAN puts the filled 5f levels of uranium too high and the empty ones too low, which can close a gap, and then makes its magnetic order and spin polarisation unreliable."]}}